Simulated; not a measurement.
{"formula": "Sr4CuMn2O9", "space_group": "P1", "property": "electric field gradients and quadrupole couplings", "method": {"name": "r²SCAN+U (U = 3 eV on Cu and 1.7 eV on Mn)", "program": "dft", "known_error": "In our tests on 74 crystals, none a known magnet or with a U, 83 quadrupole couplings lay typically 10% from the measured ones, but small ones can be far off, and in four salts with nearly degenerate d orbitals Fe's Mössbauer splittings were mostly 1.6 to 3 times too large."}, "notes": ["The gradients are for atoms at rest. Vzz is the tensor's principal value of largest size. A coupling is the size of eQVzz/h, for the isotope's tabulated quadrupole moment Q (Stone, IAEA, INDC(NDS)-0833, 2021). A site's number counts its element's sites in the structure's order.", "The gradients are those of the magnetic state, whose order, uneven filling of the orbitals or slight distortion can give a site a gradient or an asymmetry that the structure's symmetry forbids. Where it makes a site's atoms differ, the largest is given. An NQR line leaves out the hyperfine field of that order, which would split it.", "The remaining notes are on the crystal's structure and ground state.", "In our tests on ten oxides and oxychlorides of divalent Cu, the gap in r²SCAN with a U missed measured ones by 0.4 eV on average, and was from 1.0 too narrow to 0.4 too wide.", "r²SCAN+U can choose the wrong magnetic order, or give one to a crystal that really has none.", "Where Cu is beyond divalent, the gap and the moments can be false: r²SCAN with a U gave both to LaCuO₃, whose films are paramagnetic metals (Wang et al., arXiv:2504.07369, 2025)."], "caution": "Some of these results are doubtful; see the notes after them.", "structure": {"cell": {"a": 7.812, "b": 9.593, "c": 9.596, "alpha": 60.22, "beta": 89.84, "gamma": 89.97}, "sites": [["Sr", "1a", 0, 0, 0], ["Sr", "1a", 0, 0.3545, 0.2871], ["Sr", "1a", 0.2439, 0.0282, 0.3115], ["Sr", "1a", 0.2489, 0.3064, 0.6658], ["Sr", "1a", 0.2542, 0.6618, 0.957], ["Sr", "1a", 0.4998, 0.9718, 0.9714], ["Sr", "1a", 0.5022, 0.3354, 0.3332], ["Sr", "1a", 0.5032, 0.6849, 0.6261], ["Sr", "1a", 0.7468, 0.6632, 0.9832], ["Sr", "1a", 0.7487, 0.3403, 0.6341], ["Sr", "1a", 0.7525, 0.9949, 0.3105], ["Sr", "1a", 0.992, 0.6376, 0.6453], ["Cu", "1a", 0.0089, 0.9442, 0.6941], ["Cu", "1a", 0.2492, 0.6678, 0.3649], ["Cu", "1a", 0.4897, 0.279, 0.0303], ["Mn", "1a", 0.155, 0.3368, 0.9677], ["Mn", "1a", 0.3447, 0.0047, 0.6365], ["Mn", "1a", 0.5859, 0.6695, 0.3027], ["Mn", "1a", 0.6755, 0.0096, 0.6326], ["Mn", "1a", 0.8241, 0.3371, 0.968], ["Mn", "1a", 0.9132, 0.6702, 0.2993], ["O", "1a", 0.0276, 0.6771, 0.1281], ["O", "1a", 0.0573, 0.5103, 0.4562], ["O", "1a", 0.0573, 0.8225, 0.3109], ["O", "1a", 0.2002, 0.8538, 0.6257], ["O", "1a", 0.2029, 0.9853, 0.8054], ["O", "1a", 0.224, 0.1778, 0.4809], ["O", "1a", 0.274, 0.4928, 0.7952], ["O", "1a", 0.2979, 0.1682, 0.9873], ["O", "1a", 0.2982, 0.3483, 0.1196], ["O", "1a", 0.4386, 0.8262, 0.3018], ["O", "1a", 0.4442, 0.5149, 0.4674], ["O", "1a", 0.4705, 0.6594, 0.1403], ["O", "1a", 0.5072, 0.0123, 0.4785], ["O", "1a", 0.5073, 0.1465, 0.6603], ["O", "1a", 0.5092, 0.8397, 0.7846], ["O", "1a", 0.6797, 0.35, 0.1147], ["O", "1a", 0.6807, 0.1748, 0.9832], ["O", "1a", 0.7135, 0.4942, 0.797], ["O", "1a", 0.7482, 0.8251, 0.1561], ["O", "1a", 0.7491, 0.6725, 0.4548], ["O", "1a", 0.7511, 0.5174, 0.3093], ["O", "1a", 0.7852, 0.181, 0.4755], ["O", "1a", 0.8175, 0.9958, 0.7947], ["O", "1a", 0.8208, 0.8634, 0.6185], ["O", "1a", 0.9903, 0.1848, 0.137], ["O", "1a", 0.9917, 0.311, 0.8284], ["O", "1a", 0.9924, 0.4911, 0.9624]], "relaxed_in": "r²SCAN+U (U = 3 eV on Cu and 1.7 eV on Mn)", "starting_structure": "a calculated one from the Materials Project"}, "values": {"sites": {"Sr1": {"Vzz_1e21_V_per_m2": 5.04, "asymmetry": 0.11, "isotope": "87Sr", "quadrupole_coupling_size_MHz": 37.2, "highest_NQR_line_MHz": 6.19}, "Sr2": {"Vzz_1e21_V_per_m2": 3.6, "asymmetry": 0.41, "isotope": "87Sr", "quadrupole_coupling_size_MHz": 26.5, "highest_NQR_line_MHz": 4.36}, "Sr3": {"Vzz_1e21_V_per_m2": 6.53, "asymmetry": 0.33, "isotope": "87Sr", "quadrupole_coupling_size_MHz": 48.2, "highest_NQR_line_MHz": 7.95}, "Sr4": {"Vzz_1e21_V_per_m2": 6.14, "asymmetry": 0.65, "isotope": "87Sr", "quadrupole_coupling_size_MHz": 45.3, "highest_NQR_line_MHz": 7.28}, "Sr5": {"Vzz_1e21_V_per_m2": 3.89, "asymmetry": 0.55, "isotope": "87Sr", "quadrupole_coupling_size_MHz": 28.7, "highest_NQR_line_MHz": 4.67}, "Sr6": {"Vzz_1e21_V_per_m2": 5.53, "asymmetry": 0.35, "isotope": "87Sr", "quadrupole_coupling_size_MHz": 40.8, "highest_NQR_line_MHz": 6.73}, "Sr7": {"Vzz_1e21_V_per_m2": -3.66, "asymmetry": 0.23, "isotope": "87Sr", "quadrupole_coupling_size_MHz": 27.0, "highest_NQR_line_MHz": 4.48}, "Sr8": {"Vzz_1e21_V_per_m2": 3.04, "asymmetry": 0.66, "isotope": "87Sr", "quadrupole_coupling_size_MHz": 22.4, "highest_NQR_line_MHz": 3.61}, "Sr9": {"Vzz_1e21_V_per_m2": -3.38, "asymmetry": 0.5, "isotope": "87Sr", "quadrupole_coupling_size_MHz": 24.9, "highest_NQR_line_MHz": 4.07}, "Sr10": {"Vzz_1e21_V_per_m2": -7.19, "asymmetry": 0.87, "isotope": "87Sr", "quadrupole_coupling_size_MHz": 53.1, "highest_NQR_line_MHz": 8.28}, "Sr11": {"Vzz_1e21_V_per_m2": 6.03, "asymmetry": 0.74, "isotope": "87Sr", "quadrupole_coupling_size_MHz": 44.4, "highest_NQR_line_MHz": 7.06}, "Sr12": {"Vzz_1e21_V_per_m2": -4.54, "asymmetry": 0.39, "isotope": "87Sr", "quadrupole_coupling_size_MHz": 33.5, "highest_NQR_line_MHz": 5.51}, "Cu1": {"Vzz_1e21_V_per_m2": -7.55, "asymmetry": 0.22, "Vzz_axis": "at 86° to its shortest bond (to O)", "isotope": "63Cu", "quadrupole_coupling_size_MHz": 40.2, "highest_NQR_line_MHz": 20.2}, "Cu2": {"Vzz_1e21_V_per_m2": -7.95, "asymmetry": 0.23, "Vzz_axis": "along c", "isotope": "63Cu", "quadrupole_coupling_size_MHz": 42.3, "highest_NQR_line_MHz": 21.3}, "Cu3": {"Vzz_1e21_V_per_m2": -7.34, "asymmetry": 0.22, "Vzz_axis": "at 82° to its shortest bond (to O)", "isotope": "63Cu", "quadrupole_coupling_size_MHz": 39.1, "highest_NQR_line_MHz": 19.7}, "Mn1": {"Vzz_1e21_V_per_m2": 1.1, "asymmetry": 0.75, "isotope": "55Mn", "quadrupole_coupling_size_MHz": 8.79, "highest_NQR_line_MHz": 2.42}, "Mn2": {"Vzz_1e21_V_per_m2": -1.6, "asymmetry": 0.69, "isotope": "55Mn", "quadrupole_coupling_size_MHz": 12.8, "highest_NQR_line_MHz": 3.56}, "Mn3": {"Vzz_1e21_V_per_m2": -2.15, "asymmetry": 0.71, "isotope": "55Mn", "quadrupole_coupling_size_MHz": 17.2, "highest_NQR_line_MHz": 4.77}, "Mn4": {"Vzz_1e21_V_per_m2": -1.93, "asymmetry": 0.64, "isotope": "55Mn", "quadrupole_coupling_size_MHz": 15.4, "highest_NQR_line_MHz": 4.33}, "Mn5": {"Vzz_1e21_V_per_m2": -1.42, "asymmetry": 0.99, "isotope": "55Mn", "quadrupole_coupling_size_MHz": 11.3, "highest_NQR_line_MHz": 3.0}, "Mn6": {"Vzz_1e21_V_per_m2": 1.81, "asymmetry": 0.78, "isotope": "55Mn", "quadrupole_coupling_size_MHz": 14.5, "highest_NQR_line_MHz": 3.97}, "O1": {"Vzz_1e21_V_per_m2": 6.94, "asymmetry": 0.15, "isotope": "17O", "quadrupole_coupling_size_MHz": 4.3, "highest_NQR_line_MHz": 1.28}, "O2": {"Vzz_1e21_V_per_m2": -5.97, "asymmetry": 0.13, "isotope": "17O", "quadrupole_coupling_size_MHz": 3.7, "highest_NQR_line_MHz": 1.11}, "O3": {"Vzz_1e21_V_per_m2": -5.74, "asymmetry": 0.15, "isotope": "17O", "quadrupole_coupling_size_MHz": 3.55, "highest_NQR_line_MHz": 1.06}, "O4": {"Vzz_1e21_V_per_m2": -6.27, "asymmetry": 0.37, "isotope": "17O", "quadrupole_coupling_size_MHz": 3.88, "highest_NQR_line_MHz": 1.13}, "O5": {"Vzz_1e21_V_per_m2": -5.86, "asymmetry": 0.38, "isotope": "17O", "quadrupole_coupling_size_MHz": 3.63, "highest_NQR_line_MHz": 1.06}, "O6": {"Vzz_1e21_V_per_m2": 7.51, "asymmetry": 0.09, "isotope": "17O", "quadrupole_coupling_size_MHz": 4.65, "highest_NQR_line_MHz": 1.39}, "O7": {"Vzz_1e21_V_per_m2": 7.74, "asymmetry": 0.16, "isotope": "17O", "quadrupole_coupling_size_MHz": 4.79, "highest_NQR_line_MHz": 1.43}, "O8": {"Vzz_1e21_V_per_m2": -5.71, "asymmetry": 0.31, "isotope": "17O", "quadrupole_coupling_size_MHz": 3.53, "highest_NQR_line_MHz": 1.04}, "O9": {"Vzz_1e21_V_per_m2": -6.24, "asymmetry": 0.31, "isotope": "17O", "quadrupole_coupling_size_MHz": 3.86, "highest_NQR_line_MHz": 1.14}, "O10": {"Vzz_1e21_V_per_m2": -5.95, "asymmetry": 0.18, "isotope": "17O", "quadrupole_coupling_size_MHz": 3.68, "highest_NQR_line_MHz": 1.1}, "O11": {"Vzz_1e21_V_per_m2": -6.09, "asymmetry": 0.16, "isotope": "17O", "quadrupole_coupling_size_MHz": 3.77, "highest_NQR_line_MHz": 1.13}, "O12": {"Vzz_1e21_V_per_m2": 6.66, "asymmetry": 0.08, "isotope": "17O", "quadrupole_coupling_size_MHz": 4.13, "highest_NQR_line_MHz": 1.24}, "O13": {"Vzz_1e21_V_per_m2": -6.4, "asymmetry": 0.19, "isotope": "17O", "quadrupole_coupling_size_MHz": 3.96, "highest_NQR_line_MHz": 1.18}, "O14": {"Vzz_1e21_V_per_m2": -6.5, "asymmetry": 0.17, "isotope": "17O", "quadrupole_coupling_size_MHz": 4.02, "highest_NQR_line_MHz": 1.2}, "O15": {"Vzz_1e21_V_per_m2": -5.78, "asymmetry": 0.27, "isotope": "17O", "quadrupole_coupling_size_MHz": 3.58, "highest_NQR_line_MHz": 1.06}, "O16": {"Vzz_1e21_V_per_m2": -6.15, "asymmetry": 0.37, "isotope": "17O", "quadrupole_coupling_size_MHz": 3.81, "highest_NQR_line_MHz": 1.11}, "O17": {"Vzz_1e21_V_per_m2": -5.69, "asymmetry": 0.37, "isotope": "17O", "quadrupole_coupling_size_MHz": 3.52, "highest_NQR_line_MHz": 1.03}, "O18": {"Vzz_1e21_V_per_m2": 7.42, "asymmetry": 0.2, "isotope": "17O", "quadrupole_coupling_size_MHz": 4.59, "highest_NQR_line_MHz": 1.37}, "O19": {"Vzz_1e21_V_per_m2": -6.65, "asymmetry": 0.15, "isotope": "17O", "quadrupole_coupling_size_MHz": 4.12, "highest_NQR_line_MHz": 1.23}, "O20": {"Vzz_1e21_V_per_m2": -5.69, "asymmetry": 0.26, "isotope": "17O", "quadrupole_coupling_size_MHz": 3.52, "highest_NQR_line_MHz": 1.04}, "O21": {"Vzz_1e21_V_per_m2": -6.55, "asymmetry": 0.18, "isotope": "17O", "quadrupole_coupling_size_MHz": 4.06, "highest_NQR_line_MHz": 1.21}, "O22": {"Vzz_1e21_V_per_m2": 7.46, "asymmetry": 0.22, "isotope": "17O", "quadrupole_coupling_size_MHz": 4.62, "highest_NQR_line_MHz": 1.37}, "O23": {"Vzz_1e21_V_per_m2": -5.74, "asymmetry": 0.32, "isotope": "17O", "quadrupole_coupling_size_MHz": 3.55, "highest_NQR_line_MHz": 1.05}, "O24": {"Vzz_1e21_V_per_m2": -5.91, "asymmetry": 0.32, "isotope": "17O", "quadrupole_coupling_size_MHz": 3.66, "highest_NQR_line_MHz": 1.08}, "O25": {"Vzz_1e21_V_per_m2": -5.46, "asymmetry": 0.24, "isotope": "17O", "quadrupole_coupling_size_MHz": 3.38, "highest_NQR_line_MHz": 1.0}, "O26": {"Vzz_1e21_V_per_m2": -6.52, "asymmetry": 0.23, "isotope": "17O", "quadrupole_coupling_size_MHz": 4.04, "highest_NQR_line_MHz": 1.2}, "O27": {"Vzz_1e21_V_per_m2": -6.5, "asymmetry": 0.2, "isotope": "17O", "quadrupole_coupling_size_MHz": 4.02, "highest_NQR_line_MHz": 1.2}}}, "ground_state": {"method": "r²SCAN+U", "program": "dft", "energy_above_hull_meV_per_atom": 0, "magnetic_order": "ferrimagnetic", "kind_of_order_is_decided_in_this_method": false}, "notes_on_the_results": {"notes": ["By Löwdin's projections, Cu1's d orbitals hold 9.34 electrons, and dxy + dx²−y² − (dxz + dyz)/2 − dz² is −0.55, with z along the axis of Vzz; Cu2's d orbitals hold 9.34 electrons, and dxy + dx²−y² − (dxz + dyz)/2 − dz² is −0.55, with z along the axis of Vzz; Cu3's d orbitals hold 9.34 electrons, and dxy + dx²−y² − (dxz + dyz)/2 − dz² is −0.55, with z along the axis of Vzz. These counts move charge from anions to cations, so they compare only between sites with like neighbours, and to about 0.03 electron. A positive imbalance makes Vzz more positive, but uneven p orbitals, which aren't counted, often outweigh it.", "Where the asymmetry is near 1, Vzz's sign and axis say little.", "The remaining notes are on the crystal's structure and ground state.", "The magnetic order is undecided, since the lowest states are too close to rank with confidence.", "The gap depends on the order: in r²SCAN+U and on the same k-points, another state, with opposed spins and no net moment, has a gap that is 0.08 eV wider.", "The electrons with a U may settle in several states, and this is the lowest that a search found in this cell."]}, "run_times": {"this_property": ["r²SCAN+U single point with electric field gradients (48 atoms, 64 k-points, spin-polarised): 3.4 min on 16 vCPUs (AMD EPYC).", "r²SCAN+U single point (48 atoms, 64 k-points, spin-polarised): 5.0 min on 16 vCPUs (AMD EPYC).", "Together these used 2.2 vCPU-hours."]}}